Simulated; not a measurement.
{"formula": "ZnSe0.929O0.071", "space_group": "P6_3mc", "property": "random alloy", "of": {"alloy": "ZnSe1-xOx", "x": 0.071}, "method": {"name": "r²SCAN on a special quasirandom cell of 112 atoms, at 0 K and without the entropy of mixing; the gap is HSE06's without spin–orbit coupling, self-consistent on one k-point, plus what a dense mesh adds in the end members, and with degenerate band edges averaged", "program": "The DFT code, and icet 4.0 for the arrangement", "known_error": "In our tests on 150 semiconductors to which it gave 1 to 4 eV, HSE06 missed the measured gap by 0.3 eV on average, and was up to about 1 eV too narrow in ionic ones."}, "notes": ["In our tests two codes' mixing energies differed by up to 1.3 meV per atom, which here would be 0.04 eV in the interaction parameter.", "The cell holds only 4 O atoms, so it is a rough stand-in for a random alloy, above all for the bowing.", "The distances are means over each shared site's 4 nearest atoms.", "The formation energy is relative to hcp Zn, trigonal Se and O₂ molecules."], "structure": {"cell": {"a": 3.941, "c": 6.474}, "sites": [["Zn", "2b", "1/3", "2/3", 0], [{"Se": 0.929, "O": 0.071}, "2b", "1/3", "2/3", 0.3742]], "relaxed_in": "r²SCAN", "starting_structure": "one between the relaxed ZnSe and ZnO, both begun in the structure of ZnSe, which is a measured one from the Crystallography Open Database"}, "values": {"band_gap_eV": 1.98, "band_gap_with_spin_orbit_eV": 1.87, "gap_type": "direct", "valence_top_at": "Γ", "conduction_bottom_at": "Γ", "bowing_at_this_x_eV": 7.33, "end_members_gaps_in_this_structure_eV": {"ZnSe": 2.46, "ZnO": 2.53}, "mixing_energy_meV_per_atom": 35.9, "interaction_parameter_eV_per_shared_site": 1.083, "formation_energy_eV_per_atom": -0.867, "density_g_per_cm3": 5.33, "volume_Å3_per_atom": 21.77, "volume_above_vegards_law_percent": -0.2, "mean_nearest_neighbour_distances_Å": {"Zn–Se": 2.45, "Zn–O": 2.07}}, "ground_state": {"method": "r²SCAN", "program": "dft", "energy_above_hull_meV_per_atom": 40}, "notes_on_the_results": {"notes": ["The gap with spin–orbit coupling is HSE06's, less the 0.11 eV that the coupling takes from r²SCAN's gap in this cell.", "Among measured and predicted phases the hull is of ZnSe (F-43m) and ZnO (P6_3mc), and lies 4 meV per atom below the end members in this structure, from which the mixing energy is taken.", "The structure is the supercell's average, in ZnSe's symmetry, and the atoms lie up to 0.54 Å from its sites. A learned potential took the relaxation's first steps, and DFT finished it."]}, "run_times": {"this_property": ["r²SCAN single point, 2 runs (4 atoms): 4 s (144 k-points, spin-polarised) and 4 s (486 k-points) on 4 vCPUs (AMD EPYC).", "r²SCAN relaxation (4 atoms, 144 k-points, 4 steps): 4 s on 4 vCPUs (AMD EPYC).", "r²SCAN single point with band energies, 2 runs (4 atoms, 144 k-points): 3 s (bands at 3 k-points) and 4 s (bands at 74 k-points) on 4 vCPUs (AMD EPYC).", "The learned potential PET-MAD, first guess at the structure, which DFT may not use (4 atoms): 9 s on 4 vCPUs (AMD EPYC).", "r²SCAN single point, 4 runs (4 atoms): from 5 s (245 k-points, spin-polarised) to 12 s (224 k-points) on 4 vCPUs (AMD EPYC), summing to 31 s.", "r²SCAN relaxation (4 atoms, 245 k-points, 4 steps): 6 s on 4 vCPUs (AMD EPYC).", "r²SCAN relaxation (112 atoms, 2×2×2 k-mesh, 4 steps): 4.6 min on 16 vCPUs (Intel Xeon).", "r²SCAN single point with band energies, 4 runs (4 atoms): from 3 s (28 k-points, bands at 1 k-point) to 7 s (245 k-points, bands at 125 k-points) on 4 vCPUs (AMD EPYC), summing to 21 s.", "r²SCAN single point with band energies (112 atoms, 1 k-point, bands at 1 k-point): 35 s on 16 vCPUs (AMD EPYC).", "The learned potential PET-MAD, relaxations of the shaken end members, with the choice of their supercell (112 atoms): 55 s on 4 vCPUs (AMD EPYC).", "HSE06 single point with band energies, 4 runs (4 atoms, bands at 1 k-point): from 4 s (28 k-points) to 12 s (144 k-points) on 16 vCPUs (AMD EPYC), summing to 37 s.", "icet and the learned potential PET-MAD, search for a special quasirandom structure, and its relaxation to start DFT from (112 atoms): 55 s on 4 vCPUs (AMD EPYC).", "r²SCAN+SOC single point with band energies, 2 runs (4 atoms, 28 k-points, bands at 1 k-point): 4 to 6 s each on 4 vCPUs (AMD EPYC).", "r²SCAN+SOC single point with band energies (112 atoms, 1 k-point, bands at 1 k-point): 3.5 min on 16 vCPUs (AMD EPYC).", "HSE06 single point with unfolded bands (112 atoms, 1 k-point, bands at 1 k-point): 36 min on 32 vCPUs (AMD EPYC).", "Together these used 22 vCPU-hours.", "Its runs, timed or not, include those on its pure end members."]}}